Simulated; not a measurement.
{"formula": "MgIr2Si", "space_group": "P4/mmm", "property": "orbital make-up of the electronic states", "method": {"name": "r²SCAN, with Löwdin's projections of the states", "program": "our DFT code", "known_error": "In our tests on 61 crystals, our DFT code and VASP agreed within 0.05 eV on a centre and 1 point on a share nine times in ten, but another choice of orbitals often changes a share by 10 to 60% of itself, and typically moves a centre by 0.1 eV, or by 0.3 for an early metal's d and 0.7 for a metal's p."}, "notes": ["Our DFT code projects the states on free atoms' orbitals, made orthogonal by Löwdin's method, and our own script averages over energy, so counts and shares are approximate.", "A shell's centre is the mean energy of the middle 80% of its filled states, over all its element's atoms, and its marks are the means around their 10% and 90% points. Its count includes its share of the bonds, so a formally empty shell has one too.", "Energies are from the Fermi level, and states are counted down to −12 eV, or −17 for Si 3p. A shell may have gaps between its marks, so its centre is a mean and needn't be a level. Weight in a distant band can pull a mark far out, and the centre too.", "Densities of states are of both spins, and are converged to about 5%, except beside narrow peaks and in dips. Those at the Fermi level are averaged over about 0.1 eV, so beside a steep edge they take in its tail.", "The rest of the states lies in shells that aren't named, such as most elements' outer s, or in no orbital, as between the atoms. Most metals' empty p shells aren't projected on, so their neighbours' counts and shares take in part of that weight.", "These states are calculated without spin–orbit coupling, which would split Ir 5d."], "caution": "The crystal's structure or ground state is in some doubt; see the notes after the results.", "structure": {"cell": {"a": 2.903, "c": 6.636}, "sites": [["Mg", "1a", 0, 0, 0], ["Ir", "2h", 0.5, 0.5, 0.2864], ["Si", "1b", 0, 0, 0.5]], "relaxed_in": "r²SCAN", "starting_structure": "a calculated one from the Alexandria database"}, "values": {"filled_shells": {"Ir 5d": {"electrons_per_atom": 8.3, "centre_eV": -3.35, "lower_mark_eV": -6.3, "upper_mark_eV": -1.2}, "Si 3p": {"electrons_per_atom": 2.8, "centre_eV": -5.77, "lower_mark_eV": -9.5, "upper_mark_eV": -1.7}}, "states_at_the_fermi_level_per_eV_per_atom": 0.34, "mean_states_per_eV_per_atom_in_ranges_from_the_fermi_level": {"−1.5 to 0 eV": 0.53, "−0.3 to 0 eV": 0.32, "0 to 0.3 eV": 0.28, "0 to 1.5 eV": 0.24}, "shares_at_the_fermi_level_percent": {"Ir 5d": 65, "Si 3p": 9, "the rest": 26}, "states_at_the_fermi_level_per_eV_per_atom_of_its_element": {"Ir 5d": 0.44, "Si 3p": 0.12}}, "ground_state": {"method": "r²SCAN", "program": "our DFT code", "energy_above_hull_meV_per_atom": 24, "magnetic_order": "none"}, "notes_on_the_results": {"notes": ["Within 1.5 eV of the Fermi level the density of states, per eV and atom and averaged over about 0.1 eV, is highest (0.97) at −1.35 eV. Within 1.5 eV of the Fermi level it is lowest (0.21) at +1.00 eV.", "The remaining notes are on the crystal's structure and ground state.", "Learned potentials relaxed some other structures of this formula and put them higher, and DFT didn't calculate them, so one may still be lower."]}, "run_times": {"this_property": ["Our DFT code, r²SCAN single point with density of states (4 atoms, 864 k-points, 5,290-point k-mesh for the density of states): 20 s on 4 vCPUs (AMD EPYC)."]}}